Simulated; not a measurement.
{"molecule": "CoCl2", "what": "The cross section and rate for the ionisation of cobalt dichloride by electrons, with its polarisability, in the gas", "formula": "Cl2Co", "about": "Each species is calculated as one molecule in vacuum, in its lowest form found. Molecules are chosen to fill series, and some have never been made.", "series": ["The ions of MCl2, in the gas", "The ions of CoClX, in the gas", "The ions of CoX2, in the gas", "The ions of CoH₂₋ₙClₙ, in the gas", "The ions of CoF₂₋ₙClₙ, in the gas", "The ions of CoClₙ, in the gas", "The ions of CoCl₂₋ₙBrₙ, in the gas", "The ions of CoCl₂₋ₙ(NH2)ₙ, in the gas", "The ions of CoCl₂₋ₙ(OH)ₙ, in the gas"], "method": {"structure": "The lowest form found of the neutral, a quartet, from starts that the learned potential OrbMol-v2 proposed. It was relaxed in ωB97X-D3(BJ), in PySCF.", "cross_section": "The binary-encounter-Bethe (BEB) model of Kim and Rudd (Phys. Rev. A 50, 3954), a formula with no fitted constant, on the binding and kinetic energies of Hartree–Fock orbitals from PySCF 2.15.1. Those are in def2-TZVP. The level with the largest share (66%) of the orbital that ωB97X-D3(BJ)'s ion lacks is moved to ωB97M-V's vertical ionisation energy, as is any that lies above that, and the others keep Hartree–Fock's energies, which are often too deep. The rates depend strongly on those levels, so they're rougher than the peak. It's the total over all the ions that a collision gives, but leaves out excitation followed by autoionisation. Orbitals of like energies are listed together. Atoms beyond Ne have that basis uncontracted, and SBKJC core potentials, after Huo and Kim (Chem. Phys. Lett. 319, 576). Ionisation from those cores is left out.", "on_G₀W₀'s_levels": "The same sum, on ωB97X-D3(BJ)'s orbitals in that basis, with their binding energies from PySCF's G₀W₀ (density-fitted, by analytic continuation), and with no level moved. Each estimates a band of the photoelectron spectrum, without spin–orbit coupling, though beyond about 20 eV a real band often breaks up into satellites. Levels that DFT puts deeper than 40 eV only keep DFT's energies, and are marked so. A level's make-up is Löwdin's, in the free atoms' orbitals. Each spin has levels of its own, which only roughly stand for the ion's multiplets.", "dipole_and_polarisability": "ωB97M-V without its VV10 term, in PySCF, with all electrons in x2c-TZVPPall and diffuse functions. The polarisability is the electronic part alone, from the dipole in small static fields."}, "checks_against_measurements": ["On 1 measured peak cross section of a transition metal's compound, BEB on Hartree–Fock's levels is off by 0.30 Å² (2.0%), but that is too few to judge. BEB on G₀W₀'s levels is off by 9.7%.", "The rates, and the cross sections away from the peak, aren't checked.", "On 23 measured first photoelectron bands of transition metals' compounds (mostly closed shells), G₀W₀ is off by a mean of 0.25 eV (2.6%) and at most 0.7 eV, which passes the limit of 5% that was set beforehand. Their deeper levels aren't checked.", "On 16 measured polarisabilities (of hydrides, halides, three metallocenes and OsO4), ωB97M-V is off by a mean of 0.31 Å³ (3.6%), which passes the limit of 6% that was set beforehand, as do its trends. It had no case like this one, so this counts as unchecked."], "vertical_ionisation_energy_eV": {"ωB97M-V": 10.92, "PBE0-D3(BJ)": 10.46, "r²SCAN-D4": 10.01, "B2GP-PLYP-D3(BJ)": 10.7, "CCSD(T)": 10.7}, "Hartree–Fock_orbitals_[binding_eV,kinetic_eV,electrons]": [[12.4, 31.2, 2], [12.8, 22.6, 6], [13.2, 70.0, 1, "moved to the ionisation energy"], [13.5, 25.8, 2], [13.8, 44.0, 1], [17.5, 213.3, 1], [17.7, 147.3, 1], [20.5, 188.7, 1], [20.6, 224.6, 1], [22.0, 223.2, 3], [29.0, 15.5, 2], [29.4, 17.6, 1], [29.5, 20.4, 1], [79.4, 114.0, 3], [89.7, 116.5, 3], [123.5, 60.2, 1], [132.1, 61.0, 1]], "BEB_cross_section_Å²": {"12 eV": 0.0342, "15 eV": 1.08, "20 eV": 3.24, "30 eV": 6.04, "50 eV": 8.38, "70 eV": 8.88, "100 eV": 8.68, "200 eV": 7.06, "500 eV": 4.31, "1000 eV": 2.68}, "its_peak": {"eV": 74, "Å²": 8.89}, "BEB_rate_coefficient_for_Maxwellian_electrons_m³_per_s": {"kT = 2 eV": {"value": 1.3e-16, "with_the_methods'_highest_and_lowest_ionisation_energies": [1.3e-16, 1.5e-16]}, "kT = 3 eV": {"value": 1.4e-15, "with_the_methods'_highest_and_lowest_ionisation_energies": [1.4e-15, 1.5e-15]}, "kT = 5 eV": {"value": 1.1e-14, "with_the_methods'_highest_and_lowest_ionisation_energies": [1.1e-14, 1.1e-14]}, "kT = 10 eV": {"value": 6e-14, "with_the_methods'_highest_and_lowest_ionisation_energies": [6e-14, 6.1e-14]}}, "on_G₀W₀'s_levels": {"G₀W₀_levels_[binding_eV,kinetic_eV,electrons,make-up]": [[11.2, 117.5, 1, "46% Co 3d, 29% Cl 3p"], [11.8, 46.5, 2, "93% Cl 3p"], [12.0, 22.2, 2, "98% Cl 3p"], [12.3, 36.2, 2, "86% Cl 3p"], [12.4, 22.5, 2, "99% Cl 3p"], [12.5, 87.0, 1, "48% Cl 3p, 28% Co 3d"], [12.8, 214.9, 1, "100% Co 3d"], [13.0, 26.3, 2, "98% Cl 3p"], [14.8, 93.8, 1, "51% Cl 3p, 42% Co 3d"], [14.9, 223.5, 1, "100% Co 3d"], [15.8, 155.6, 1, "70% Co 3d, 25% Cl 3p"], [15.9, 207.1, 3, "93% Co 3d"], [24.9, 16.2, 3, "95% Cl 3s"], [25.2, 17.9, 1, "86% Cl 3s"], [70.2, 114.0, 3, "100% Co 3p", "DFT's"], [74.6, 115.7, 3, "100% Co 3p", "DFT's"], [108.5, 60.0, 1, "99% Co 3s", "DFT's"], [112.6, 60.6, 1, "99% Co 3s", "DFT's"]], "BEB_cross_section_Å²": {"12 eV": 0.0323, "15 eV": 1.29, "20 eV": 3.58, "30 eV": 6.6, "50 eV": 9.11, "70 eV": 9.69, "100 eV": 9.55, "200 eV": 7.89, "500 eV": 4.89, "1000 eV": 3.05}, "its_peak": {"eV": 78, "Å²": 9.72}, "BEB_rate_coefficient_for_Maxwellian_electrons_m³_per_s": {"kT = 2 eV": 1.6e-16, "kT = 3 eV": 1.6e-15, "kT = 5 eV": 1.2e-14, "kT = 10 eV": 6.6e-14}, "agreement": "Its first level, at 11.21 eV, is 3% above ωB97M-V's vertical ionisation energy. Its peak is 9% above that on Hartree–Fock's levels, and its rate at kT = 3 eV is 16% above theirs."}, "in_ωB97M-V": {"dipole_moment_D": 0.0, "mean_polarisability_Å³": 8.24}, "atoms_in_ωB97X-D3(BJ)_Å": "Co 0.000 0.000 0.000; Cl 1.925 -0.270 0.769; Cl -1.925 0.270 -0.769", "run_times": ["ωB97X-D3(BJ) relaxations of a neutral species, with its vibrations, and its single points in four functionals and with spin–orbit coupling, and its ions at that structure, its Hartree–Fock orbitals and its dipole in small fields, in PySCF (3 atoms): 338 s on 4 vCPUs (AMD EPYC).", "ωB97X-D3(BJ) single points of a neutral and its cation, with the neutral's Hartree–Fock orbitals and G0W0 levels, in PySCF (3 atoms): 64 s on 4 vCPUs (AMD EPYC)."]}